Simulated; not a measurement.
{"formula": "RbZnCrCl6", "space_group": "P312", "property": "band gap", "method": {"name": "HSE06, without phonons or spin–orbit coupling", "program": "dft", "known_error": "In our tests on 44 magnetic insulators of 3d metals, HSE06 missed the measured gap, mostly an edge of absorption, by 0.7 eV on average, and was usually too wide."}, "notes": ["The least direct gap is taken within one spin.", "HSE06's band edges were sought on its k-mesh, at points where the ground state's bands lie at or near their edges, and where its own levels pointed to a narrower gap. So a place that symmetry doesn't fix is usually taken from those bands, and is only rough.", "Excitations within a partly filled d shell can absorb light far below this gap.", "Coordinates of k are in the reciprocal axes of the conventional cell.", "The remaining notes are on the crystal's structure and ground state.", "r²SCAN+U+rVV10 can choose the wrong magnetic order, or give one to a crystal that really has none."], "caution": "The crystal's structure or ground state is in some doubt; see the notes after the results.", "structure": {"cell": {"a": 6.214, "c": 7.309}, "sites": [["Rb", "1a", 0, 0, 0], ["Zn", "1d", "1/3", "2/3", 0.5], ["Cr", "1f", "2/3", "1/3", 0.5], ["Cl", "6l", 0.3709, 0.011, 0.3138]], "relaxed_in": "r²SCAN+U+rVV10 (U = 1 eV on Cr)", "starting_structure": "a calculated one from the Alexandria database"}, "values": {"band_gap_eV": 4.16, "gap_type": "indirect, but nearly direct", "valence_top_at": "near k = (0.33, 0.33, 0.03)", "conduction_bottom_at": "near k = (0.33, 0.29, 0.28)", "least_direct_gap_eV": 4.18, "least_direct_gap_at": "near k = (0.33, 0.33, 0.14)", "sizes_of_the_largest_moments_within_atomic_spheres_μB": {"Cr": 2.77}}, "ground_state": {"method": "r²SCAN+U+rVV10", "program": "dft", "energy_above_hull_meV_per_atom": 37, "band_gap_eV": 2.94, "magnetic_order": "ferromagnetic", "kind_of_order_is_decided_in_this_method": false}, "notes_on_the_results": {"notes": ["At their nearest, the two edges' k-points lie 0.22 Å⁻¹ apart.", "Both edges belong to the majority spin.", "The remaining notes are on the crystal's structure and ground state.", "The magnetic order is undecided, since the lowest states are too close to rank with confidence.", "The gap depends on the order: in r²SCAN+U+rVV10 and on the same k-points, another state, with opposed spins and no net moment, has a gap that is 0.08 eV wider."]}, "run_times": {"this_property": ["HSE06 single point with band energies (9 atoms, 48 k-points, bands at 7 k-points, spin-polarised): 79 s on 16 vCPUs (Intel Xeon)."]}}